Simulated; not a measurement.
{"material": "ScGe on c-BN(110)", "family": "contacts to nitride semiconductors", "design": {"semiconductor": "c-BN", "face": "(110)", "contact": "ScGe"}, "name": "ScGe on c-BN(110)", "semiconductor": "c-BN", "semiconductor_face": "(110)", "contact": "ScGe", "contact_structure": "CrB type", "contact_space_group": "Cmcm", "spin": "none, so any magnetic order is left out", "terminating_element": null, "segregated_element": null, "method": "Periodic cells of alternating semiconductor and contact, each with two interfaces and its own orientation of the contact, which takes the strain. The learned potential PET-MAD chose each cell's endings and arrangement. Our DFT code then relaxed all but the semiconductor's middle in r²SCAN (PAW, 480 eV). A barrier joins r²SCAN's Fermi level to the bulk's HSE06 band edges through the electrostatic potential in that middle, with spin–orbit coupling in the valence edge. It and the interface energy are means of the cell's two interfaces. The interface energy is against the bulk semiconductor and the strained contact, whose strain energy is the learned potential's, at the chemical potentials given, which are in the middle of any range that is left free, and against the pure element for any added atoms. That with no reservoir has each cell at the potentials that favour it least, of those that the two crystals allow. A relaxation has settled once its forces are under 0.12 eV/Å and the next step promises under 0.03 eV, or once they are under 0.35 eV/Å and two steps have gained under 0.03 eV.", "check_against_measurements": {"summary": "This method failed its comparison with measurements on such contacts. Against published electron barriers of 13 contacts on GaN and AlN, it was 1.16 eV off (root mean square), though studies of n-type and p-type layers differ by more than that among themselves. Within one study, the difference between two contacts was 1.00 eV off, which is worse than the 0.42 eV of predicting none. AlGaN₂, BN, most compounds and interface energies are unchecked. That comparison came before the search was made to favour stoichiometric faces, and a rerun of most of its cases was still worse than predicting none. The calculated gaps of GaN and AlN are 3.15 and 5.61 eV, against a measured 3.43 (Liu et al., MRS Proceedings) and 6.02 (Physical Review B 82, 075208, 2010). So these values are this method's, and aren't known to be a real contact's.", "properties": {}}, "notes": ["every interface is clean and at 0 K; the search lets the outer 3 to 4 Å of each crystal mix, which for a reactive metal can take up most or all of the contact, as that may be only 11 Å thick", "the search is short and can miss the lowest arrangement, and the barriers have no image lowering or band bending", "the k-mesh is shifted to leave out the zone's centre, so states at a band's very edge aren't sampled; a negative barrier means that the Fermi level lies in the band, and its size is rough", "VASP supplied the band edges' small steps from the k-mesh to the true extrema, and the spin–orbit shift", "in choosing the cells, any more or less N than a stoichiometric face has was priced at whichever end of the semiconductor's range of chemical potentials favours it least"], "caution": "Some of these results are doubtful; see the notes after them.", "electron_barrier_eV": 2.7, "hole_barrier_eV": 3.08, "hse06_band_gap_eV": 5.78, "interface_energy_J_per_m2": 2.39, "interface_energy_with_no_reservoir_J_per_m2": 3.17, "values_are": "means over the cells", "cells_without_a_result": 0, "barrier_standard_error_eV": 0.28, "barrier_standard_error_is": "from these cells' scatter", "chemical_potentials_against_the_elements_eV": {"B": -1.32, "N": -1.32, "Sc": -0.91, "Ge": -0.91}, "cells": [{"contact_face": "(021)", "contact_strains_percent": [-2.7, -6.1], "area_angstrom2": 46.2, "formula": "B80Ge16N80Sc20", "electron_barrier_eV": 2.56, "hole_barrier_eV": 3.22, "interface_energy_J_per_m2": 2.63, "rough_electron_barriers_at_the_semiconductors_upper_and_lower_faces_from_the_field_in_its_middle_eV": [2.45, 2.67], "k_mesh": [4, 4, 1], "largest_force_eV_per_angstrom": 0.113, "relaxation_settled": true, "thickest_mixed_layer_angstrom": 0.0, "contact_atoms": 36, "contact_atoms_over_3.6_angstrom_from_the_semiconductors": 24, "structure_from_the_learned_potential": {"lattice_angstrom": [[-5.11, 3.613, 0.0], [-2.555, -7.227, 0.0], [0.322, -0.86, 35.858]], "species": ["Sc", "Sc", "Sc", "Sc", "Ge", "Ge", "Ge", "Ge", "Sc", "Sc", "Sc", "Sc", "N", "B", "N", "N", "N", "N", "B", "B", "B", "B", "N", "N", "N", "N", "B", "B", "N", "B", "B", "B", "N", "N", "N", "N", "B", "N", "B", "B", "B", "B", "N", "B", "N", "B", "B", "N", "B", "B", "N", "N", "N", "N", "N", "N", "B", "N", "B", "B", "B", "B", "N", "N", "N", "N", "N", "B", "B", "B", "B", "B", "N", "N", "N", "N", "N", "B", "B", "B", "B", "B", "N", "N", "N", "N", "N", "B", "B", "B", "B", "B", "N", "N", "N", "N", "N", "B", "B", "B", "B", "B", "N", "N", "N", "N", "N", "B", "B", "B", "B", "B", "N", "N", "N", "N", "N", "B", "B", "B", "B", "B", "B", "N", "B", "B", "N", "N", "B", "B", "N", "N", "N", "B", "B", "N", "N", "B", "N", "N", "B", "B", "B", "B", "B", "B", "N", "N", "N", "B", "N", "N", "B", "B", "N", "B", "B", "N", "B", "N", "N", "N", "B", "B", "B", "B", "N", "N", "N", "N", "B", "N", "Sc", "Sc", "Sc", "Sc", "Ge", "Ge", "Ge", "Ge", "Sc", "Sc", "Sc", "Sc", "Ge", "Ge", "Ge", "Ge", "Sc", "Sc", "Sc", "Sc", "Ge", "Ge", "Ge", "Ge"], "cartesian_positions_angstrom": [[-2.33, -3.987, -14.775], [-1.042, -0.348, -14.775], [-5.43, -2.989, -14.664], [-4.147, 0.647, -14.658], [-3.356, -1.667, -13.409], [-4.676, -5.266, -13.357], [-2.315, -5.959, -12.833], [-1.036, -2.359, -12.79], [-5.29, -1.022, -11.681], [-4.047, 2.67, -11.634], [-2.127, -0.07, -11.531], [-3.467, -3.708, -11.48], [-5.097, -4.594, -9.623], [-3.833, -1.772, -9.601], [-5.099, 2.628, -9.6], [-2.559, -4.586, -9.582], [-2.52, -0.949, -9.557], [-5.136, -0.958, -9.548], [-3.818, 1.804, -9.47], [-3.832, -5.309, -9.38], [-1.263, -1.662, -9.356], [-6.395, -1.668, -9.337], [-3.833, -2.744, -8.338], [-6.39, -2.762, -8.336], [-1.276, -2.744, -8.334], [-3.826, -6.37, -8.325], [-7.654, -3.636, -8.308], [-5.1, -3.624, -8.312], [-3.826, 0.847, -8.304], [-5.103, -0.023, -8.296], [-2.567, -3.611, -8.278], [-2.556, -0.029, -8.278], [-5.107, -4.53, -7.04], [-5.102, 2.7, -7.034], [-5.113, -0.918, -7.022], [-2.554, -4.528, -7.023], [-3.838, -1.82, -7.015], [-2.555, -0.922, -7.017], [-3.827, 1.79, -6.998], [-3.828, -5.424, -6.992], [-1.273, -1.805, -6.985], [-6.385, -1.806, -6.984], [-3.833, -2.722, -5.75], [-5.113, -0.012, -5.737], [-3.834, -6.335, -5.743], [-5.108, -3.623, -5.74], [-2.552, -7.237, -5.737], [-3.838, 0.886, -5.743], [-2.554, -3.62, -5.735], [-2.56, -0.012, -5.732], [-6.386, -2.72, -5.747], [-1.278, -2.719, -5.745], [-5.108, -0.912, -4.477], [-5.114, -4.528, -4.478], [-2.557, -4.521, -4.474], [-5.114, 2.703, -4.472], [-3.832, -1.812, -4.46], [-2.558, -0.912, -4.471], [-3.832, -5.42, -4.456], [-3.836, 1.801, -4.465], [-1.28, -1.808, -4.46], [-6.388, -1.805, -4.458], [-3.832, -2.71, -3.194], [-3.832, 0.903, -3.194], [-1.278, -2.71, -3.194], [-3.832, -6.323, -3.194], [-6.387, -2.71, -3.194], [-2.555, 0.0, -3.194], [-5.11, -3.613, -3.194], [0.0, 0.0, -3.194], [-2.555, -3.613, -3.194], [-5.11, 0.0, -3.194], [-2.555, -0.903, -1.916], [-5.11, -4.517, -1.916], [-5.11, 2.71, -1.916], [-2.555, -4.517, -1.916], [-5.11, -0.903, -1.916], [-3.832, -5.42, -1.916], [-3.832, -1.807, -1.916], [-6.387, -1.807, -1.916], [-1.278, -1.807, -1.916], [-3.832, 1.807, -1.916], [-3.832, -6.323, -0.639], [-3.832, -2.71, -0.639], [-6.387, -2.71, -0.639], [-1.278, -2.71, -0.639], [-3.832, 0.903, -0.639], [-2.555, -3.613, -0.639], [-2.555, 0.0, -0.639], [-5.11, 0.0, -0.639], [-2.555, -7.227, -0.639], [-5.11, -3.613, -0.639], [-2.555, -4.517, 0.639], [-2.555, -0.903, 0.639], [-5.11, -0.903, 0.639], [-5.11, 2.71, 0.639], [-5.11, -4.517, 0.639], [-1.278, -1.807, 0.639], [-3.832, -5.42, 0.639], [-3.832, 1.807, 0.639], [-6.387, -1.807, 0.639], [-3.832, -1.807, 0.639], [-1.278, -2.71, 1.916], [-3.832, -6.323, 1.916], [-3.832, 0.903, 1.916], [-6.387, -2.71, 1.916], [-3.832, -2.71, 1.916], [-2.555, -7.227, 1.916], [-2.555, -3.613, 1.916], [-5.11, -3.613, 1.916], [-5.11, 0.0, 1.916], [-2.555, 0.0, 1.916], [-5.11, 2.71, 3.194], [-2.555, -4.517, 3.194], [-5.11, -4.517, 3.194], [-5.11, -0.903, 3.194], [-2.555, -0.903, 3.194], [-6.387, -1.807, 3.194], [-1.278, -1.807, 3.194], [-3.832, -1.807, 3.194], [-3.832, 1.807, 3.194], [-3.832, -5.42, 3.194], [-2.551, -3.617, 4.463], [-1.273, -2.719, 4.471], [-5.103, -0.002, 4.464], [-5.105, -3.615, 4.459], [-3.83, -6.329, 4.474], [-3.831, 0.902, 4.473], [-2.554, 0.0, 4.46], [-2.553, -7.231, 4.458], [-6.385, -2.723, 4.477], [-3.83, -2.718, 4.474], [-2.555, -4.528, 5.749], [-3.832, 1.801, 5.732], [-3.828, -5.429, 5.741], [-5.109, 2.696, 5.734], [-5.106, -4.525, 5.744], [-1.278, -1.814, 5.731], [-2.56, -0.912, 5.75], [-5.105, -0.919, 5.747], [-6.384, -1.815, 5.743], [-3.832, -1.816, 5.735], [-2.562, 0.007, 6.99], [-2.56, -3.615, 6.983], [-5.102, -3.612, 6.99], [-7.669, -3.632, 6.996], [-3.837, 0.9, 7.02], [-1.295, -2.719, 7.014], [-3.832, -6.336, 7.03], [-5.121, -0.008, 7.018], [-3.832, -2.713, 7.029], [-6.39, -2.728, 7.045], [-3.834, 1.79, 8.283], [-1.283, -1.82, 8.284], [-5.108, 2.656, 8.291], [-3.82, -5.439, 8.295], [-3.839, -1.795, 8.294], [-5.101, -4.547, 8.326], [-6.377, -1.818, 8.317], [-2.551, -4.571, 8.326], [-2.56, -0.924, 8.336], [-5.113, -0.938, 8.352], [-2.556, -3.505, 9.356], [-2.55, 0.166, 9.354], [-5.099, -3.485, 9.366], [-7.649, -3.618, 9.46], [-1.311, -2.744, 9.515], [-3.808, 0.886, 9.556], [-1.263, 0.824, 9.574], [-3.829, -2.784, 9.605], [-5.122, 0.059, 9.642], [-6.364, -2.809, 9.655], [-4.902, -1.863, 11.506], [-3.687, 1.694, 11.571], [-2.938, -6.325, 11.596], [-1.71, -2.828, 11.603], [-2.819, -0.517, 12.794], [-4.154, -4.114, 12.82], [-0.458, -1.191, 13.372], [-1.705, -4.819, 13.406], [-4.806, 0.128, 14.683], [-6.095, -3.489, 14.689], [-2.82, -2.498, 14.767], [-4.087, -6.103, 14.77], [-2.069, -4.748, 16.138], [-0.793, -1.144, 16.121], [-4.8, -1.895, 16.532], [-3.524, 1.713, 16.531], [-4.072, -4.158, 17.888], [-2.792, -0.55, 17.886], [-5.853, 0.448, 17.985], [-7.131, -3.167, 17.978], [-5.117, -1.814, 19.345], [-3.842, 1.796, 19.336], [-2.745, -2.571, 19.751], [-4.024, -6.187, 19.717]]}, "structure_relaxed_in_r2scan": {"lattice_angstrom": [[-5.11, 3.613, 0.0], [-2.555, -7.227, 0.0], [0.176, -0.955, 35.879]], "species": ["Sc", "Sc", "Sc", "Sc", "Ge", "Ge", "Ge", "Ge", "Sc", "Sc", "Sc", "Sc", "N", "B", "N", "N", "N", "N", "B", "B", "B", "B", "N", "N", "N", "N", "B", "B", "N", "B", "B", "B", "N", "N", "N", "N", "B", "N", "B", "B", "B", "B", "N", "B", "N", "B", "B", "N", "B", "B", "N", "N", "N", "N", "N", "N", "B", "N", "B", "B", "B", "B", "N", "N", "N", "N", "N", "B", "B", "B", "B", "B", "N", "N", "N", "N", "N", "B", "B", "B", "B", "B", "N", "N", "N", "N", "N", "B", "B", "B", "B", "B", "N", "N", "N", "N", "N", "B", "B", "B", "B", "B", "N", "N", "N", "N", "N", "B", "B", "B", "B", "B", "N", "N", "N", "N", "N", "B", "B", "B", "B", "B", "B", "N", "B", "B", "N", "N", "B", "B", "N", "N", "N", "B", "B", "N", "N", "B", "N", "N", "B", "B", "B", "B", "B", "B", "N", "N", "N", "B", "N", "N", "B", "B", "N", "B", "B", "N", "B", "N", "N", "N", "B", "B", "B", "B", "N", "N", "N", "N", "B", "N", "Sc", "Sc", "Sc", "Sc", "Ge", "Ge", "Ge", "Ge", "Sc", "Sc", "Sc", "Sc", "Ge", "Ge", "Ge", "Ge", "Sc", "Sc", "Sc", "Sc", "Ge", "Ge", "Ge", "Ge"], "cartesian_positions_angstrom": [[-2.342, -3.816, -14.718], [-1.05, -0.18, -14.715], [-5.415, -2.806, -14.678], [-4.146, 0.814, -14.68], [-3.353, -1.488, -13.37], [-4.717, -5.075, -13.373], [-2.293, -5.778, -12.768], [-1.084, -2.184, -12.744], [-5.267, -0.798, -11.627], [-4.156, 2.788, -11.591], [-2.153, 0.205, -11.4], [-3.481, -3.672, -11.372], [-5.116, -4.541, -9.602], [-3.845, -1.744, -9.615], [-5.102, 2.661, -9.572], [-2.551, -4.538, -9.545], [-2.53, -0.924, -9.551], [-5.138, -0.923, -9.53], [-3.815, 1.803, -9.515], [-3.831, -5.36, -9.534], [-1.27, -1.632, -9.355], [-6.406, -1.621, -9.324], [-3.84, -2.718, -8.33], [-6.391, -2.721, -8.319], [-1.278, -2.71, -8.306], [-3.827, -6.336, -8.312], [-7.662, -3.607, -8.329], [-5.106, -3.614, -8.35], [-3.824, 0.878, -8.297], [-5.103, 0.013, -8.308], [-2.572, -3.591, -8.308], [-2.549, -0.003, -8.303], [-5.11, -4.517, -7.034], [-5.107, 2.712, -7.022], [-5.114, -0.899, -7.014], [-2.554, -4.511, -7.013], [-3.837, -1.807, -7.036], [-2.554, -0.906, -7.012], [-3.827, 1.808, -7.023], [-3.833, -5.416, -7.029], [-1.276, -1.794, -6.999], [-6.387, -1.797, -6.995], [-3.834, -2.713, -5.753], [-5.105, 0.001, -5.742], [-3.834, -6.322, -5.748], [-5.108, -3.617, -5.754], [-2.557, -7.226, -5.75], [-3.829, 0.905, -5.743], [-2.556, -3.61, -5.743], [-2.556, -0.002, -5.745], [-6.388, -2.712, -5.743], [-1.274, -2.709, -5.742], [-5.108, -0.903, -4.467], [-5.11, -4.518, -4.47], [-2.554, -4.516, -4.468], [-5.109, 2.713, -4.469], [-3.832, -1.808, -4.473], [-2.555, -0.903, -4.467], [-3.832, -5.42, -4.472], [-3.833, 1.808, -4.47], [-1.276, -1.803, -4.466], [-6.386, -1.804, -4.466], [-3.832, -2.71, -3.194], [-3.832, 0.903, -3.194], [-1.278, -2.71, -3.194], [-3.832, -6.323, -3.194], [-6.387, -2.71, -3.194], [-2.555, 0.0, -3.194], [-5.11, -3.613, -3.194], [0.0, 0.0, -3.194], [-2.555, -3.613, -3.194], [-5.11, 0.0, -3.194], [-2.555, -0.903, -1.916], [-5.11, -4.517, -1.916], [-5.11, 2.71, -1.916], [-2.555, -4.517, -1.916], [-5.11, -0.903, -1.916], [-3.832, -5.42, -1.916], [-3.832, -1.807, -1.916], [-6.387, -1.807, -1.916], [-1.278, -1.807, -1.916], [-3.832, 1.807, -1.916], [-3.832, -6.323, -0.639], [-3.832, -2.71, -0.639], [-6.387, -2.71, -0.639], [-1.278, -2.71, -0.639], [-3.832, 0.903, -0.639], [-2.555, -3.613, -0.639], [-2.555, 0.0, -0.639], [-5.11, 0.0, -0.639], [-2.555, -7.227, -0.639], [-5.11, -3.613, -0.639], [-2.555, -4.517, 0.639], [-2.555, -0.903, 0.639], [-5.11, -0.903, 0.639], [-5.11, 2.71, 0.639], [-5.11, -4.517, 0.639], [-1.278, -1.807, 0.639], [-3.832, -5.42, 0.639], [-3.832, 1.807, 0.639], [-6.387, -1.807, 0.639], [-3.832, -1.807, 0.639], [-1.278, -2.71, 1.916], [-3.832, -6.323, 1.916], [-3.832, 0.903, 1.916], [-6.387, -2.71, 1.916], [-3.832, -2.71, 1.916], [-2.555, -7.227, 1.916], [-2.555, -3.613, 1.916], [-5.11, -3.613, 1.916], [-5.11, 0.0, 1.916], [-2.555, 0.0, 1.916], [-5.11, 2.71, 3.194], [-2.555, -4.517, 3.194], [-5.11, -4.517, 3.194], [-5.11, -0.903, 3.194], [-2.555, -0.903, 3.194], [-6.387, -1.807, 3.194], [-1.278, -1.807, 3.194], [-3.832, -1.807, 3.194], [-3.832, 1.807, 3.194], [-3.832, -5.42, 3.194], [-2.554, -3.612, 4.467], [-1.278, -2.709, 4.47], [-5.11, 0.001, 4.472], [-5.109, -3.612, 4.466], [-3.832, -6.322, 4.469], [-3.832, 0.904, 4.468], [-2.554, 0.001, 4.467], [-2.556, -7.227, 4.47], [-6.387, -2.712, 4.47], [-3.832, -2.708, 4.47], [-2.557, -4.519, 5.744], [-3.835, 1.808, 5.742], [-3.833, -5.423, 5.746], [-5.109, 2.71, 5.745], [-5.108, -4.514, 5.744], [-1.274, -1.808, 5.747], [-2.553, -0.903, 5.746], [-5.112, -0.906, 5.752], [-6.387, -1.806, 5.749], [-3.832, -1.802, 5.746], [-2.56, 0.011, 7.002], [-2.551, -3.611, 7.007], [-5.108, -3.601, 6.999], [-7.666, -3.618, 7.028], [-3.833, 0.907, 7.011], [-1.282, -2.711, 7.018], [-3.832, -6.326, 7.018], [-5.112, 0.002, 7.039], [-3.829, -2.705, 7.02], [-6.387, -2.709, 7.03], [-3.84, 1.81, 8.301], [-1.282, -1.801, 8.318], [-5.108, 2.687, 8.303], [-3.818, -5.427, 8.318], [-3.847, -1.776, 8.32], [-5.101, -4.529, 8.298], [-6.372, -1.802, 8.342], [-2.552, -4.547, 8.315], [-2.565, -0.903, 8.32], [-5.114, -0.902, 8.338], [-2.569, -3.505, 9.399], [-2.554, 0.186, 9.364], [-5.102, -3.459, 9.335], [-7.646, -3.641, 9.554], [-1.32, -2.723, 9.526], [-3.81, 0.913, 9.546], [-1.269, 0.858, 9.548], [-3.845, -2.744, 9.576], [-5.13, 0.102, 9.64], [-6.355, -2.776, 9.618], [-5.007, -1.814, 11.424], [-3.842, 1.784, 11.544], [-3.153, -6.263, 11.596], [-1.779, -2.723, 11.597], [-2.956, -0.441, 12.775], [-4.315, -4.045, 12.788], [-0.594, -1.124, 13.44], [-1.82, -4.757, 13.383], [-4.959, 0.192, 14.724], [-6.249, -3.401, 14.71], [-2.948, -2.431, 14.739], [-4.222, -6.009, 14.763], [-2.217, -4.675, 16.143], [-0.967, -1.062, 16.13], [-4.927, -1.815, 16.564], [-3.662, 1.804, 16.551], [-4.226, -4.082, 17.92], [-2.949, -0.466, 17.914], [-5.988, 0.527, 18.004], [-7.261, -3.093, 17.985], [-5.283, -1.742, 19.366], [-3.998, 1.864, 19.342], [-2.872, -2.491, 19.794], [-4.142, -6.111, 19.747]]}}, {"contact_face": "(110)", "contact_strains_percent": [-4.1, -5.8], "area_angstrom2": 36.9, "formula": "B52Ge12N56Sc16", "electron_barrier_eV": 3.54, "hole_barrier_eV": 2.25, "interface_energy_J_per_m2": 1.03, "k_mesh": [4, 4, 1], "largest_force_eV_per_angstrom": 0.288, "relaxation_settled": true, "thickest_mixed_layer_angstrom": 0.0, "contact_atoms": 28, "contact_atoms_over_3.6_angstrom_from_the_semiconductors": 16, "structure_from_the_learned_potential": {"lattice_angstrom": [[5.11, 3.613, 0.0], [-5.11, 3.613, 0.0], [2.714, -0.013, 31.222]], "species": ["Ge", "Ge", "Ge", "Ge", "Sc", "Sc", "Sc", "Sc", "N", "N", "N", "N", "B", "B", "B", "B", "B", "B", "N", "N", "N", "N", "B", "B", "N", "N", "N", "N", "B", "B", "B", "B", "B", "B", "N", "N", "N", "N", "B", "B", "B", "B", "N", "N", "N", "N", "N", "N", "N", "N", "B", "B", "B", "B", "N", "N", "N", "N", "B", "B", "B", "B", "N", "N", "N", "N", "B", "B", "B", "B", "N", "N", "N", "N", "B", "B", "B", "B", "N", "N", "N", "N", "B", "B", "B", "B", "N", "N", "N", "N", "B", "B", "B", "B", "B", "B", "N", "N", "N", "N", "B", "B", "N", "N", "N", "N", "B", "B", "B", "B", "B", "B", "N", "N", "N", "N", "Sc", "Sc", "Sc", "Sc", "Ge", "Ge", "Ge", "Ge", "Sc", "Sc", "Sc", "Sc", "Ge", "Ge", "Ge", "Ge", "Sc", "Sc", "Sc", "Sc"], "cartesian_positions_angstrom": [[0.184, 1.363, -13.287], [0.192, 4.976, -13.261], [-1.461, 3.165, -12.744], [3.651, 3.169, -12.742], [1.256, 3.148, -11.487], [-3.854, 3.189, -11.481], [-1.293, 4.93, -10.324], [-1.266, 1.316, -10.321], [0.068, 2.818, -9.672], [0.073, 6.412, -9.674], [2.49, 2.819, -9.662], [-2.624, 2.797, -9.667], [1.282, 2.026, -9.394], [1.28, 5.65, -9.364], [-0.015, 3.624, -8.306], [2.574, 3.622, -8.303], [-2.544, 3.619, -8.303], [-0.009, 0.01, -8.306], [1.28, 0.944, -8.296], [1.278, 4.559, -8.286], [-1.284, 4.454, -8.248], [3.84, 4.456, -8.246], [-1.275, 1.793, -7.031], [-1.274, 5.411, -7.038], [0.011, 6.322, -7.027], [0.009, 2.703, -7.024], [-2.565, 2.702, -7.025], [2.544, 2.699, -7.026], [1.278, 1.812, -6.986], [1.276, 5.43, -6.982], [2.556, 3.616, -5.748], [-0.007, 3.619, -5.746], [-2.552, 3.616, -5.746], [-0.006, 0.003, -5.743], [1.275, 0.899, -5.738], [-1.282, 4.524, -5.739], [-1.279, 0.906, -5.734], [1.272, 4.519, -5.738], [-1.28, 5.416, -4.468], [-1.282, 1.804, -4.468], [1.275, 1.804, -4.469], [1.274, 5.42, -4.464], [2.553, 2.704, -4.47], [-0.005, 2.705, -4.474], [-2.559, 2.708, -4.47], [-0.006, 6.319, -4.469], [1.278, 4.517, -3.194], [-1.278, 4.517, -3.194], [-1.278, 0.903, -3.194], [1.278, 0.903, -3.194], [-2.555, 3.613, -3.194], [0.0, 0.0, -3.194], [0.0, 3.613, -3.194], [2.555, 3.613, -3.194], [-2.555, 2.71, -1.916], [0.0, 6.323, -1.916], [0.0, 2.71, -1.916], [2.555, 2.71, -1.916], [-1.278, 5.42, -1.916], [1.278, 1.807, -1.916], [1.278, 5.42, -1.916], [-1.278, 1.807, -1.916], [-1.278, 4.517, -0.639], [1.278, 0.903, -0.639], [1.278, 4.517, -0.639], [-1.278, 0.903, -0.639], [-5.11, 3.613, -0.639], [2.555, 3.613, -0.639], [-2.555, 3.613, -0.639], [0.0, 3.613, -0.639], [0.0, 6.323, 0.639], [2.555, 2.71, 0.639], [-2.555, 2.71, 0.639], [0.0, 2.71, 0.639], [1.278, 1.807, 0.639], [-1.278, 1.807, 0.639], [-1.278, 5.42, 0.639], [1.278, 5.42, 0.639], [1.278, 0.903, 1.916], [-1.278, 0.903, 1.916], [-1.278, 4.517, 1.916], [1.278, 4.517, 1.916], [2.555, 3.613, 1.916], [0.0, 3.613, 1.916], [-5.11, 3.613, 1.916], [-2.555, 3.613, 1.916], [2.555, 2.71, 3.194], [0.0, 2.71, 3.194], [0.0, 6.323, 3.194], [-2.555, 2.71, 3.194], [-1.278, 1.807, 3.194], [1.278, 5.42, 3.194], [1.278, 1.807, 3.194], [-1.278, 5.42, 3.194], [-2.548, 3.625, 4.442], [2.558, 3.631, 4.438], [1.287, 4.514, 4.474], [-1.284, 4.513, 4.477], [1.293, 0.896, 4.473], [3.826, 4.512, 4.477], [0.004, -0.008, 4.494], [0.003, 3.604, 4.494], [-0.0, 6.265, 5.703], [0.001, 2.654, 5.705], [-2.555, 2.752, 5.742], [2.555, 2.755, 5.736], [1.264, 5.433, 5.755], [-1.264, 5.434, 5.758], [1.264, 1.821, 5.752], [-1.262, 1.821, 5.759], [2.55, 3.838, 6.825], [-2.558, 3.842, 6.822], [1.345, 1.0, 7.11], [1.346, 4.611, 7.113], [-1.348, 4.617, 7.123], [-1.353, 1.002, 7.123], [0.005, 6.736, 7.778], [0.004, 3.122, 7.78], [-2.534, 4.965, 8.941], [2.576, 4.965, 8.942], [0.178, 1.348, 10.193], [0.178, 4.961, 10.193], [3.643, 3.158, 10.73], [-1.467, 3.159, 10.73], [-3.846, 3.159, 11.96], [1.264, 3.159, 11.96], [-1.174, 1.354, 12.86], [-1.174, 4.967, 12.86], [1.545, 4.967, 14.036], [1.545, 1.354, 14.036], [-0.109, 3.162, 14.637], [-0.11, 6.774, 14.637], [-2.501, 3.156, 15.82], [2.608, 3.162, 15.82], [0.168, 1.353, 16.715], [0.17, 4.967, 16.717]]}, "structure_relaxed_in_r2scan": {"lattice_angstrom": [[5.11, 3.613, 0.0], [-5.11, 3.613, 0.0], [2.856, -0.0, 31.078]], "species": ["Ge", "Ge", "Ge", "Ge", "Sc", "Sc", "Sc", "Sc", "N", "N", "N", "N", "B", "B", "B", "B", "B", "B", "N", "N", "N", "N", "B", "B", "N", "N", "N", "N", "B", "B", "B", "B", "B", "B", "N", "N", "N", "N", "B", "B", "B", "B", "N", "N", "N", "N", "N", "N", "N", "N", "B", "B", "B", "B", "N", "N", "N", "N", "B", "B", "B", "B", "N", "N", "N", "N", "B", "B", "B", "B", "N", "N", "N", "N", "B", "B", "B", "B", "N", "N", "N", "N", "B", "B", "B", "B", "N", "N", "N", "N", "B", "B", "B", "B", "B", "B", "N", "N", "N", "N", "B", "B", "N", "N", "N", "N", "B", "B", "B", "B", "B", "B", "N", "N", "N", "N", "Sc", "Sc", "Sc", "Sc", "Ge", "Ge", "Ge", "Ge", "Sc", "Sc", "Sc", "Sc", "Ge", "Ge", "Ge", "Ge", "Sc", "Sc", "Sc", "Sc"], "cartesian_positions_angstrom": [[0.147, 1.336, -13.285], [0.15, 4.95, -13.281], [-1.436, 3.143, -12.681], [3.674, 3.143, -12.68], [1.24, 3.126, -11.525], [-3.869, 3.134, -11.523], [-1.279, 4.907, -10.347], [-1.276, 1.292, -10.347], [0.078, 2.804, -9.686], [0.077, 6.418, -9.684], [2.475, 2.803, -9.688], [-2.634, 2.801, -9.688], [1.278, 2.08, -9.315], [1.278, 5.694, -9.315], [-0.021, 3.636, -8.306], [2.572, 3.638, -8.307], [-2.534, 3.638, -8.306], [-0.022, 0.028, -8.305], [1.279, 0.955, -8.292], [1.274, 4.568, -8.296], [-1.277, 4.464, -8.265], [3.829, 4.464, -8.266], [-1.278, 1.799, -7.051], [-1.279, 5.413, -7.051], [0.007, 6.321, -7.034], [0.006, 2.71, -7.031], [-2.561, 2.713, -7.027], [2.549, 2.712, -7.029], [1.279, 1.826, -6.982], [1.28, 5.438, -6.987], [2.559, 3.618, -5.747], [-0.003, 3.616, -5.749], [-2.539, 3.619, -5.744], [-0.002, 0.007, -5.755], [1.286, 0.901, -5.739], [-1.27, 4.527, -5.74], [-1.278, 0.907, -5.744], [1.277, 4.519, -5.742], [-1.273, 5.426, -4.467], [-1.276, 1.807, -4.471], [1.279, 1.809, -4.466], [1.277, 5.422, -4.465], [2.556, 2.712, -4.472], [0.001, 2.712, -4.471], [-2.554, 2.71, -4.47], [0.003, 6.332, -4.477], [1.278, 4.517, -3.194], [-1.278, 4.517, -3.194], [-1.278, 0.903, -3.194], [1.278, 0.903, -3.194], [-2.555, 3.613, -3.194], [0.0, 0.0, -3.194], [0.0, 3.613, -3.194], [2.555, 3.613, -3.194], [-2.555, 2.71, -1.916], [0.0, 6.323, -1.916], [0.0, 2.71, -1.916], [2.555, 2.71, -1.916], [-1.278, 5.42, -1.916], [1.278, 1.807, -1.916], [1.278, 5.42, -1.916], [-1.278, 1.807, -1.916], [-1.278, 4.517, -0.639], [1.278, 0.903, -0.639], [1.278, 4.517, -0.639], [-1.278, 0.903, -0.639], [-5.11, 3.613, -0.639], [2.555, 3.613, -0.639], [-2.555, 3.613, -0.639], [0.0, 3.613, -0.639], [0.0, 6.323, 0.639], [2.555, 2.71, 0.639], [-2.555, 2.71, 0.639], [0.0, 2.71, 0.639], [1.278, 1.807, 0.639], [-1.278, 1.807, 0.639], [-1.278, 5.42, 0.639], [1.278, 5.42, 0.639], [1.278, 0.903, 1.916], [-1.278, 0.903, 1.916], [-1.278, 4.517, 1.916], [1.278, 4.517, 1.916], [2.555, 3.613, 1.916], [0.0, 3.613, 1.916], [-5.11, 3.613, 1.916], [-2.555, 3.613, 1.916], [2.555, 2.71, 3.194], [0.0, 2.71, 3.194], [0.0, 6.323, 3.194], [-2.555, 2.71, 3.194], [-1.278, 1.807, 3.194], [1.278, 5.42, 3.194], [1.278, 1.807, 3.194], [-1.278, 5.42, 3.194], [-2.556, 3.627, 4.439], [2.556, 3.626, 4.439], [1.288, 4.512, 4.476], [-1.288, 4.514, 4.475], [1.287, 0.902, 4.478], [3.824, 4.514, 4.477], [0.001, -0.008, 4.498], [-0.0, 3.606, 4.497], [0.0, 6.27, 5.713], [-0.002, 2.658, 5.712], [-2.557, 2.755, 5.749], [2.555, 2.754, 5.749], [1.254, 5.44, 5.752], [-1.255, 5.441, 5.75], [1.254, 1.83, 5.754], [-1.257, 1.829, 5.752], [2.551, 3.888, 6.763], [-2.558, 3.887, 6.763], [1.356, 0.996, 7.137], [1.355, 4.61, 7.137], [-1.359, 4.613, 7.134], [-1.359, 0.999, 7.134], [-0.003, 6.714, 7.794], [-0.004, 3.1, 7.794], [-2.522, 4.937, 8.974], [2.588, 4.937, 8.974], [0.154, 1.337, 10.129], [0.154, 4.95, 10.129], [3.681, 3.143, 10.731], [-1.429, 3.143, 10.731], [-3.824, 3.146, 11.85], [1.286, 3.145, 11.85], [-1.103, 1.34, 12.825], [-1.103, 4.954, 12.825], [1.589, 4.953, 13.931], [1.589, 1.339, 13.931], [-0.015, 3.146, 14.596], [-0.015, 6.759, 14.596], [-2.433, 3.146, 15.701], [2.677, 3.148, 15.701], [0.29, 1.339, 16.675], [0.289, 4.952, 16.677]]}}, {"contact_face": "(010)", "contact_strains_percent": [-4.1, -4.5], "area_angstrom2": 55.4, "formula": "B96Ge24N96Sc24", "electron_barrier_eV": 2.3, "hole_barrier_eV": 3.49, "interface_energy_J_per_m2": 2.87, "k_mesh": [4, 4, 1], "largest_force_eV_per_angstrom": 0.111, "relaxation_settled": true, "thickest_mixed_layer_angstrom": 0.0, "contact_atoms": 48, "contact_atoms_over_3.6_angstrom_from_the_semiconductors": 32, "structure_from_the_learned_potential": {"lattice_angstrom": [[0.0, 7.227, 0.0], [-7.665, 0.0, 0.0], [-1.287, 3.603, 36.788]], "species": ["Sc", "Sc", "Sc", "Sc", "Ge", "Ge", "Ge", "Ge", "Ge", "Ge", "Ge", "Ge", "Sc", "Sc", "Sc", "Sc", "N", "N", "N", "N", "N", "N", "B", "B", "B", "B", "B", "B", "N", "N", "N", "N", "B", "B", "N", "B", "B", "B", "N", "B", "N", "N", "N", "N", "N", "N", "B", "B", "B", "B", "B", "B", "N", "N", "N", "B", "N", "B", "N", "B", "N", "B", "B", "B", "N", "N", "N", "N", "B", "B", "N", "B", "N", "B", "B", "B", "N", "N", "N", "N", "N", "N", "B", "B", "B", "B", "B", "B", "N", "N", "N", "N", "N", "N", "B", "B", "B", "B", "B", "B", "N", "N", "N", "N", "N", "N", "B", "B", "B", "B", "B", "B", "N", "N", "N", "N", "N", "N", "B", "B", "B", "B", "B", "B", "N", "N", "N", "N", "N", "N", "B", "B", "B", "B", "B", "B", "N", "N", "N", "N", "N", "N", "B", "B", "B", "B", "B", "B", "B", "B", "B", "B", "N", "B", "B", "N", "N", "N", "N", "N", "N", "B", "N", "B", "B", "B", "B", "N", "N", "N", "N", "B", "B", "B", "B", "B", "B", "B", "N", "N", "N", "N", "N", "N", "B", "N", "B", "B", "B", "N", "B", "B", "N", "N", "N", "N", "B", "B", "B", "B", "B", "B", "N", "N", "N", "N", "N", "N", "Sc", "Sc", "Sc", "Sc", "Ge", "Ge", "Ge", "Ge", "Ge", "Ge", "Ge", "Ge", "Sc", "Sc", "Sc", "Sc", "Sc", "Sc", "Sc", "Sc", "Ge", "Ge", "Ge", "Ge", "Ge", "Ge", "Ge", "Ge", "Sc", "Sc", "Sc", "Sc"], "cartesian_positions_angstrom": [[-7.662, 1.193, -14.734], [-7.662, 4.807, -14.732], [-3.831, 1.195, -14.672], [-3.831, 4.808, -14.672], [-1.908, 3.004, -14.167], [-1.909, 6.616, -14.167], [-5.754, 3.004, -14.165], [-5.754, 6.617, -14.164], [-1.93, 1.195, -12.4], [-5.734, 1.195, -12.397], [-5.729, 4.808, -12.396], [-1.936, 4.808, -12.399], [-7.666, 6.624, -11.835], [-7.665, 3.014, -11.834], [-3.833, 6.653, -11.554], [-3.832, 3.022, -11.552], [-7.668, 6.247, -9.618], [-7.664, 2.632, -9.616], [-2.579, 6.254, -9.572], [-5.093, 2.634, -9.572], [-2.575, 2.642, -9.572], [-5.094, 6.249, -9.575], [-1.298, 1.948, -9.389], [-6.371, 1.939, -9.387], [-3.832, 1.875, -9.382], [-6.373, 5.556, -9.385], [-1.3, 5.56, -9.385], [-3.835, 5.499, -9.366], [-1.287, 0.866, -8.354], [-6.39, 0.86, -8.348], [-6.384, 4.479, -8.345], [-1.289, 4.481, -8.348], [-0.007, -0.002, -8.3], [-7.669, 3.619, -8.303], [-3.84, 4.461, -8.296], [-2.572, 3.594, -8.293], [-5.103, 3.589, -8.296], [-2.57, 7.206, -8.288], [-3.836, 0.847, -8.297], [-5.102, -0.021, -8.294], [-7.667, 2.705, -7.04], [-0.002, 6.317, -7.033], [-2.56, 2.695, -7.025], [-5.114, 2.698, -7.023], [-5.114, 6.311, -7.024], [-2.562, 6.31, -7.017], [-6.387, 1.811, -6.993], [-1.282, 1.811, -6.995], [-6.387, 5.424, -6.988], [-1.284, 5.426, -6.99], [-3.838, 5.406, -6.978], [-3.838, 1.792, -6.982], [-1.279, 0.897, -5.759], [-6.386, 0.9, -5.754], [-6.394, 4.508, -5.753], [-2.551, 3.601, -5.726], [-1.28, 4.511, -5.754], [-0.005, 3.609, -5.732], [-3.827, 4.5, -5.74], [-7.664, 0.001, -5.728], [-3.837, 0.891, -5.74], [-5.109, 3.61, -5.729], [-5.112, -0.009, -5.727], [-2.558, -0.002, -5.727], [-7.664, 2.701, -4.476], [-7.664, 6.315, -4.475], [-2.553, 2.697, -4.47], [-5.111, 2.705, -4.474], [-1.274, 1.801, -4.457], [-3.833, 1.803, -4.454], [-2.555, 6.315, -4.477], [-6.385, 5.418, -4.455], [-5.108, 6.315, -4.471], [-1.276, 5.418, -4.455], [-6.385, 1.805, -4.454], [-3.831, 5.413, -4.455], [-1.278, 4.517, -3.194], [-1.278, 0.903, -3.194], [-6.387, 4.517, -3.194], [-6.387, 0.903, -3.194], [-3.832, 4.517, -3.194], [-3.832, 0.903, -3.194], [0.0, 0.0, -3.194], [0.0, 3.613, -3.194], [-5.11, 0.0, -3.194], [-5.11, 3.613, -3.194], [-2.555, 0.0, -3.194], [-2.555, 3.613, -3.194], [0.0, 6.323, -1.916], [0.0, 2.71, -1.916], [-5.11, 6.323, -1.916], [-5.11, 2.71, -1.916], [-2.555, 6.323, -1.916], [-2.555, 2.71, -1.916], [-6.387, 1.807, -1.916], [-6.387, 5.42, -1.916], [-3.832, 1.807, -1.916], [-3.832, 5.42, -1.916], [-1.278, 1.807, -1.916], [-1.278, 5.42, -1.916], [-6.387, 0.903, -0.639], [-6.387, 4.517, -0.639], [-3.832, 0.903, -0.639], [-3.832, 4.517, -0.639], [-1.278, 0.903, -0.639], [-1.278, 4.517, -0.639], [-5.11, 3.613, -0.639], [-5.11, 7.227, -0.639], [-2.555, 3.613, -0.639], [-2.555, 7.227, -0.639], [0.0, 3.613, -0.639], [0.0, 7.227, -0.639], [-5.11, 2.71, 0.639], [-5.11, 6.323, 0.639], [-2.555, 2.71, 0.639], [-2.555, 6.323, 0.639], [-7.665, 2.71, 0.639], [-7.665, 6.323, 0.639], [-3.832, 5.42, 0.639], [-3.832, 1.807, 0.639], [-1.278, 5.42, 0.639], [-1.278, 1.807, 0.639], [-6.387, 5.42, 0.639], [-6.387, 1.807, 0.639], [-3.832, 4.517, 1.916], [-3.832, 0.903, 1.916], [-1.278, 4.517, 1.916], [-1.278, 0.903, 1.916], [-6.387, 4.517, 1.916], [-6.387, 0.903, 1.916], [-2.555, 0.0, 1.916], [-2.555, 3.613, 1.916], [0.0, 0.0, 1.916], [0.0, 3.613, 1.916], [-5.11, 0.0, 1.916], [-5.11, 3.613, 1.916], [-2.555, 6.323, 3.194], [-2.555, 2.71, 3.194], [0.0, 6.323, 3.194], [0.0, 2.71, 3.194], [-5.11, 6.323, 3.194], [-5.11, 2.71, 3.194], [-1.278, 1.807, 3.194], [-1.278, 5.42, 3.194], [-6.387, 1.807, 3.194], [-6.387, 5.42, 3.194], [-3.832, 1.807, 3.194], [-3.832, 5.42, 3.194], [-2.555, -0.004, 4.458], [-5.107, -0.007, 4.459], [-5.107, 3.608, 4.458], [-2.554, 3.612, 4.455], [-3.831, 0.896, 4.471], [0.001, 3.606, 4.462], [-0.0, -0.0, 4.456], [-3.831, 4.51, 4.469], [-1.276, 4.506, 4.47], [-6.388, 4.507, 4.472], [-1.28, 0.895, 4.474], [-6.385, 0.895, 4.471], [-5.115, 6.303, 5.739], [-3.836, 5.406, 5.731], [-5.116, 2.69, 5.737], [-3.835, 1.797, 5.729], [-1.281, 5.411, 5.728], [-6.391, 5.406, 5.73], [-6.388, 1.787, 5.736], [-2.558, 6.31, 5.752], [-2.558, 2.7, 5.75], [-0.005, 6.308, 5.747], [-0.0, 2.687, 5.752], [-1.282, 1.799, 5.732], [-5.114, 3.593, 6.98], [-5.116, 7.202, 6.983], [-0.004, -0.013, 6.99], [-2.559, 3.608, 6.992], [-2.562, -0.0, 6.99], [-0.005, 3.606, 6.985], [-3.835, 4.494, 7.022], [-6.397, 0.874, 7.027], [-6.396, 4.49, 7.016], [-3.842, 0.883, 7.018], [-1.282, 4.505, 7.033], [-1.277, 0.888, 7.034], [-6.379, 5.381, 8.292], [-5.109, 2.64, 8.292], [-3.838, 1.776, 8.293], [-6.379, 1.776, 8.295], [-3.841, 5.39, 8.294], [-5.114, 6.254, 8.299], [-1.277, 5.409, 8.303], [-1.276, 1.795, 8.304], [-7.659, 6.273, 8.348], [-7.662, 2.663, 8.345], [-2.555, 2.662, 8.349], [-2.556, 6.277, 8.346], [-5.105, 0.068, 9.366], [-5.108, 3.677, 9.365], [-7.647, 0.126, 9.386], [-2.569, 3.741, 9.385], [-7.644, 3.74, 9.386], [-2.569, 0.129, 9.384], [-6.363, 4.429, 9.573], [-3.849, 0.82, 9.573], [-6.365, 0.814, 9.57], [-3.851, 4.429, 9.571], [-1.275, 0.818, 9.617], [-1.273, 4.431, 9.616], [-5.107, 4.822, 11.564], [-5.108, 1.21, 11.565], [-1.276, 1.195, 11.836], [-1.276, 4.808, 11.836], [-7.008, 2.988, 12.398], [-7.008, 6.602, 12.398], [-3.207, 2.988, 12.399], [-3.207, 6.601, 12.399], [-7.032, 1.186, 14.172], [-7.032, 4.799, 14.172], [-3.186, 1.185, 14.174], [-3.186, 4.799, 14.174], [-5.108, 2.99, 14.68], [-5.108, 6.603, 14.68], [-1.275, 6.601, 14.74], [-1.275, 2.988, 14.74], [-7.025, 4.796, 16.956], [-3.197, 4.796, 16.957], [-7.025, 1.183, 16.956], [-3.197, 1.183, 16.957], [-5.112, 2.99, 17.485], [-1.279, 2.991, 17.494], [-5.112, 6.604, 17.485], [-1.279, 6.604, 17.494], [-5.113, 4.797, 19.307], [-1.281, 4.797, 19.299], [-5.113, 1.184, 19.307], [-1.281, 1.184, 19.299], [-3.199, 2.989, 19.838], [-7.026, 2.989, 19.839], [-3.199, 6.602, 19.838], [-7.026, 6.602, 19.839]]}, "structure_relaxed_in_r2scan": {"lattice_angstrom": [[0.0, 7.227, 0.0], [-7.665, 0.0, 0.0], [-1.278, 3.606, 36.73]], "species": ["Sc", "Sc", "Sc", "Sc", "Ge", "Ge", "Ge", "Ge", "Ge", "Ge", "Ge", "Ge", "Sc", "Sc", "Sc", "Sc", "N", "N", "N", "N", "N", "N", "B", "B", "B", "B", "B", "B", "N", "N", "N", "N", "B", "B", "N", "B", "B", "B", "N", "B", "N", "N", "N", "N", "N", "N", "B", "B", "B", "B", "B", "B", "N", "N", "N", "B", "N", "B", "N", "B", "N", "B", "B", "B", "N", "N", "N", "N", "B", "B", "N", "B", "N", "B", "B", "B", "N", "N", "N", "N", "N", "N", "B", "B", "B", "B", "B", "B", "N", "N", "N", "N", "N", "N", "B", "B", "B", "B", "B", "B", "N", "N", "N", "N", "N", "N", "B", "B", "B", "B", "B", "B", "N", "N", "N", "N", "N", "N", "B", "B", "B", "B", "B", "B", "N", "N", "N", "N", "N", "N", "B", "B", "B", "B", "B", "B", "N", "N", "N", "N", "N", "N", "B", "B", "B", "B", "B", "B", "B", "B", "B", "B", "N", "B", "B", "N", "N", "N", "N", "N", "N", "B", "N", "B", "B", "B", "B", "N", "N", "N", "N", "B", "B", "B", "B", "B", "B", "B", "N", "N", "N", "N", "N", "N", "B", "N", "B", "B", "B", "N", "B", "B", "N", "N", "N", "N", "B", "B", "B", "B", "B", "B", "N", "N", "N", "N", "N", "N", "Sc", "Sc", "Sc", "Sc", "Ge", "Ge", "Ge", "Ge", "Ge", "Ge", "Ge", "Ge", "Sc", "Sc", "Sc", "Sc", "Sc", "Sc", "Sc", "Sc", "Ge", "Ge", "Ge", "Ge", "Ge", "Ge", "Ge", "Ge", "Sc", "Sc", "Sc", "Sc"], "cartesian_positions_angstrom": [[-7.665, 1.284, -14.722], [-7.665, 4.898, -14.722], [-3.832, 1.282, -14.707], [-3.832, 4.895, -14.709], [-1.916, 3.09, -14.097], [-1.916, 6.701, -14.097], [-5.749, 3.09, -14.097], [-5.749, 6.701, -14.097], [-1.92, 1.282, -12.364], [-5.745, 1.282, -12.364], [-5.741, 4.895, -12.36], [-1.924, 4.895, -12.36], [-7.665, 6.695, -11.796], [-7.665, 3.084, -11.796], [-3.833, 6.749, -11.475], [-3.833, 3.119, -11.48], [-7.665, 6.291, -9.591], [-7.665, 2.678, -9.591], [-2.569, 6.287, -9.539], [-5.096, 2.674, -9.539], [-2.569, 2.673, -9.539], [-5.095, 6.287, -9.539], [-1.302, 1.98, -9.392], [-6.362, 1.98, -9.392], [-3.832, 1.819, -9.514], [-6.362, 5.593, -9.393], [-1.302, 5.593, -9.393], [-3.832, 5.438, -9.506], [-1.278, 0.901, -8.329], [-6.387, 0.902, -8.328], [-6.388, 4.515, -8.328], [-1.277, 4.516, -8.328], [0.0, 0.033, -8.327], [-7.665, 3.646, -8.327], [-3.83, 4.486, -8.296], [-2.57, 3.61, -8.325], [-5.092, 3.612, -8.326], [-2.573, 7.225, -8.325], [-3.834, 0.872, -8.296], [-5.093, -0.003, -8.323], [-7.663, 2.721, -7.029], [-0.001, 6.335, -7.029], [-2.552, 2.709, -7.013], [-5.11, 2.709, -7.016], [-5.113, 6.321, -7.012], [-2.553, 6.322, -7.014], [-6.382, 1.82, -7.008], [-1.28, 1.821, -7.01], [-6.385, 5.433, -7.008], [-1.282, 5.433, -7.006], [-3.833, 5.413, -7.02], [-3.831, 1.799, -7.021], [-1.277, 0.906, -5.75], [-6.392, 0.903, -5.748], [-6.389, 4.518, -5.748], [-2.559, 3.612, -5.746], [-1.276, 4.516, -5.746], [0.0, 3.617, -5.747], [-3.836, 4.512, -5.742], [-7.668, 0.003, -5.747], [-3.831, 0.899, -5.742], [-5.11, 3.609, -5.746], [-5.109, -0.001, -5.745], [-2.556, -0.003, -5.746], [-7.665, 2.711, -4.47], [-7.665, 6.324, -4.47], [-2.553, 2.71, -4.468], [-5.11, 2.709, -4.467], [-1.277, 1.808, -4.469], [-3.832, 1.806, -4.469], [-2.555, 6.323, -4.467], [-6.387, 5.422, -4.468], [-5.111, 6.324, -4.468], [-1.278, 5.422, -4.468], [-6.387, 1.808, -4.469], [-3.833, 5.419, -4.469], [-1.278, 4.517, -3.194], [-1.278, 0.903, -3.194], [-6.387, 4.517, -3.194], [-6.387, 0.903, -3.194], [-3.832, 4.517, -3.194], [-3.832, 0.903, -3.194], [0.0, 0.0, -3.194], [0.0, 3.613, -3.194], [-5.11, 0.0, -3.194], [-5.11, 3.613, -3.194], [-2.555, 0.0, -3.194], [-2.555, 3.613, -3.194], [0.0, 6.323, -1.916], [0.0, 2.71, -1.916], [-5.11, 6.323, -1.916], [-5.11, 2.71, -1.916], [-2.555, 6.323, -1.916], [-2.555, 2.71, -1.916], [-6.387, 1.807, -1.916], [-6.387, 5.42, -1.916], [-3.832, 1.807, -1.916], [-3.832, 5.42, -1.916], [-1.278, 1.807, -1.916], [-1.278, 5.42, -1.916], [-6.387, 0.903, -0.639], [-6.387, 4.517, -0.639], [-3.832, 0.903, -0.639], [-3.832, 4.517, -0.639], [-1.278, 0.903, -0.639], [-1.278, 4.517, -0.639], [-5.11, 3.613, -0.639], [-5.11, 7.227, -0.639], [-2.555, 3.613, -0.639], [-2.555, 7.227, -0.639], [0.0, 3.613, -0.639], [0.0, 7.227, -0.639], [-5.11, 2.71, 0.639], [-5.11, 6.323, 0.639], [-2.555, 2.71, 0.639], [-2.555, 6.323, 0.639], [-7.665, 2.71, 0.639], [-7.665, 6.323, 0.639], [-3.832, 5.42, 0.639], [-3.832, 1.807, 0.639], [-1.278, 5.42, 0.639], [-1.278, 1.807, 0.639], [-6.387, 5.42, 0.639], [-6.387, 1.807, 0.639], [-3.832, 4.517, 1.916], [-3.832, 0.903, 1.916], [-1.278, 4.517, 1.916], [-1.278, 0.903, 1.916], [-6.387, 4.517, 1.916], [-6.387, 0.903, 1.916], [-2.555, 0.0, 1.916], [-2.555, 3.613, 1.916], [0.0, 0.0, 1.916], [0.0, 3.613, 1.916], [-5.11, 0.0, 1.916], [-5.11, 3.613, 1.916], [-2.555, 6.323, 3.194], [-2.555, 2.71, 3.194], [0.0, 6.323, 3.194], [0.0, 2.71, 3.194], [-5.11, 6.323, 3.194], [-5.11, 2.71, 3.194], [-1.278, 1.807, 3.194], [-1.278, 5.42, 3.194], [-6.387, 1.807, 3.194], [-6.387, 5.42, 3.194], [-3.832, 1.807, 3.194], [-3.832, 5.42, 3.194], [-2.554, 0.001, 4.469], [-5.11, 0.001, 4.468], [-5.109, 3.614, 4.468], [-2.555, 3.616, 4.468], [-3.83, 0.902, 4.467], [-0.0, 3.615, 4.469], [0.0, 0.003, 4.468], [-3.83, 4.518, 4.469], [-1.277, 4.518, 4.471], [-6.388, 4.516, 4.467], [-1.278, 0.905, 4.471], [-6.388, 0.905, 4.469], [-5.113, 6.323, 5.742], [-3.837, 5.421, 5.746], [-5.109, 2.708, 5.742], [-3.834, 1.805, 5.745], [-1.277, 5.427, 5.746], [-6.386, 5.417, 5.745], [-6.386, 1.808, 5.746], [-2.554, 6.326, 5.751], [-2.554, 2.713, 5.749], [0.0, 6.326, 5.748], [-0.004, 2.713, 5.751], [-1.279, 1.811, 5.747], [-5.109, 3.608, 7.02], [-5.11, 7.222, 7.022], [0.004, 0.015, 7.008], [-2.559, 3.628, 7.009], [-2.558, 0.016, 7.01], [0.003, 3.63, 7.01], [-3.83, 4.518, 7.013], [-6.389, 0.904, 7.012], [-6.389, 4.516, 7.014], [-3.83, 0.904, 7.014], [-1.279, 4.531, 7.027], [-1.277, 0.917, 7.03], [-6.371, 5.417, 8.326], [-5.11, 2.68, 8.294], [-3.85, 1.804, 8.326], [-6.369, 1.804, 8.325], [-3.851, 5.418, 8.326], [-5.111, 6.293, 8.295], [-1.276, 5.452, 8.328], [-1.277, 1.84, 8.329], [-7.665, 6.323, 8.328], [-7.664, 2.708, 8.327], [-2.555, 2.708, 8.328], [-2.554, 6.32, 8.328], [-5.11, 0.014, 9.511], [-5.109, 3.627, 9.511], [-7.641, 0.173, 9.393], [-2.579, 3.785, 9.393], [-7.641, 3.785, 9.392], [-2.58, 0.172, 9.393], [-6.374, 4.478, 9.539], [-3.846, 0.865, 9.54], [-6.374, 0.866, 9.539], [-3.846, 4.479, 9.539], [-1.278, 0.87, 9.592], [-1.278, 4.484, 9.592], [-5.11, 4.933, 11.477], [-5.11, 1.319, 11.477], [-1.278, 1.274, 11.797], [-1.278, 4.888, 11.797], [-7.02, 3.086, 12.364], [-7.02, 6.7, 12.364], [-3.2, 3.086, 12.364], [-3.2, 6.7, 12.364], [-7.027, 1.28, 14.099], [-7.027, 4.893, 14.099], [-3.194, 1.28, 14.099], [-3.194, 4.893, 14.099], [-5.11, 3.086, 14.711], [-5.11, 6.699, 14.711], [-1.278, 6.701, 14.724], [-1.278, 3.088, 14.724], [-7.025, 4.882, 16.899], [-3.196, 4.882, 16.899], [-7.025, 1.268, 16.899], [-3.196, 1.268, 16.899], [-5.11, 3.075, 17.47], [-1.278, 3.074, 17.478], [-5.11, 6.688, 17.47], [-1.278, 6.687, 17.478], [-5.11, 4.881, 19.263], [-1.278, 4.88, 19.254], [-5.11, 1.268, 19.262], [-1.278, 1.267, 19.254], [-3.196, 3.074, 19.833], [-7.025, 3.074, 19.833], [-3.196, 6.687, 19.834], [-7.025, 6.687, 19.834]]}}, {"contact_face": "(130)", "contact_strains_percent": [-2.4, -4.1], "area_angstrom2": 55.4, "formula": "B78Ge16N78Sc20", "electron_barrier_eV": 2.42, "hole_barrier_eV": 3.36, "interface_energy_J_per_m2": 3.06, "k_mesh": [4, 4, 1], "largest_force_eV_per_angstrom": 0.347, "relaxation_settled": true, "thickest_mixed_layer_angstrom": 0.0, "contact_atoms": 36, "contact_atoms_over_3.6_angstrom_from_the_semiconductors": 24, "structure_from_the_learned_potential": {"lattice_angstrom": [[0.0, 7.227, 0.0], [-7.665, 0.0, 0.0], [-0.891, 1.802, 30.543]], "species": ["Sc", "Sc", "Sc", "Sc", "Ge", "Ge", "Ge", "Ge", "Sc", "Sc", "Sc", "Sc", "N", "N", "N", "N", "N", "N", "B", "B", "B", "B", "B", "B", "N", "N", "B", "N", "N", "B", "N", "B", "B", "B", "N", "B", "N", "N", "N", "B", "N", "B", "N", "N", "B", "B", "B", "B", "N", "N", "N", "N", "N", "N", "B", "B", "B", "B", "B", "B", "N", "N", "N", "N", "N", "N", "B", "B", "B", "B", "B", "B", "N", "N", "N", "N", "N", "N", "B", "B", "B", "B", "B", "B", "N", "N", "N", "N", "N", "N", "B", "B", "B", "B", "B", "B", "N", "N", "N", "N", "N", "N", "B", "B", "B", "B", "B", "B", "N", "N", "N", "N", "N", "N", "B", "B", "B", "B", "B", "B", "B", "B", "B", "B", "B", "B", "N", "N", "N", "N", "N", "N", "B", "B", "B", "B", "N", "N", "B", "B", "N", "N", "N", "N", "B", "B", "B", "N", "B", "N", "B", "B", "N", "N", "N", "N", "B", "B", "B", "B", "B", "B", "N", "N", "N", "N", "N", "N", "Sc", "Sc", "Sc", "Sc", "Ge", "Ge", "Ge", "Ge", "Sc", "Sc", "Sc", "Sc", "Ge", "Ge", "Ge", "Ge", "Sc", "Sc", "Sc", "Sc", "Ge", "Ge", "Ge", "Ge"], "cartesian_positions_angstrom": [[-5.311, 1.229, -12.164], [-5.311, 4.843, -12.164], [-2.408, 3.032, -11.846], [-2.408, 6.646, -11.846], [-7.307, 3.031, -11.096], [-7.306, 6.644, -11.095], [-3.394, 1.24, -10.026], [-3.394, 4.853, -10.026], [-5.183, 3.043, -9.276], [-5.18, 6.656, -9.272], [-1.45, 3.184, -8.791], [-1.448, 6.799, -8.792], [-0.009, 2.652, -7.045], [-7.672, 6.261, -7.044], [-5.119, 2.645, -7.068], [-5.113, 6.254, -7.06], [-2.547, 6.266, -6.984], [-2.545, 2.646, -6.982], [-1.284, 5.397, -6.952], [-1.28, 1.784, -6.951], [-6.412, 1.97, -6.819], [-3.821, 1.951, -6.85], [-3.814, 5.554, -6.845], [-6.408, 5.571, -6.821], [-3.837, 4.48, -5.785], [-3.831, 0.863, -5.796], [-0.016, 3.589, -5.75], [-6.388, 4.478, -5.795], [-6.394, 0.864, -5.799], [-0.017, -0.026, -5.753], [-1.279, 4.459, -5.749], [-5.109, 3.614, -5.745], [-2.535, -0.034, -5.734], [-2.543, 3.584, -5.738], [-1.275, 0.847, -5.744], [-5.113, 0.011, -5.748], [-5.11, 2.702, -4.486], [0.003, 2.695, -4.477], [-0.0, 6.319, -4.479], [-1.276, 5.404, -4.45], [-5.112, 6.327, -4.497], [-1.279, 1.793, -4.445], [-2.558, 6.314, -4.466], [-2.557, 2.702, -4.469], [-6.391, 1.806, -4.442], [-6.394, 5.427, -4.441], [-3.83, 5.428, -4.437], [-3.824, 1.811, -4.438], [-1.278, 4.517, -3.194], [-1.278, 0.903, -3.194], [-6.387, 4.517, -3.194], [-6.387, 0.903, -3.194], [-3.832, 4.517, -3.194], [-3.832, 0.903, -3.194], [0.0, 0.0, -3.194], [0.0, 3.613, -3.194], [-5.11, 0.0, -3.194], [-5.11, 3.613, -3.194], [-2.555, 0.0, -3.194], [-2.555, 3.613, -3.194], [0.0, 6.323, -1.916], [0.0, 2.71, -1.916], [-5.11, 6.323, -1.916], [-5.11, 2.71, -1.916], [-2.555, 6.323, -1.916], [-2.555, 2.71, -1.916], [-6.387, 1.807, -1.916], [-6.387, 5.42, -1.916], [-3.832, 1.807, -1.916], [-3.832, 5.42, -1.916], [-1.278, 1.807, -1.916], [-1.278, 5.42, -1.916], [-6.387, 0.903, -0.639], [-6.387, 4.517, -0.639], [-3.832, 0.903, -0.639], [-3.832, 4.517, -0.639], [-1.278, 0.903, -0.639], [-1.278, 4.517, -0.639], [-5.11, 3.613, -0.639], [-5.11, 7.227, -0.639], [-2.555, 3.613, -0.639], [-2.555, 7.227, -0.639], [0.0, 3.613, -0.639], [0.0, 7.227, -0.639], [-5.11, 2.71, 0.639], [-5.11, 6.323, 0.639], [-2.555, 2.71, 0.639], [-2.555, 6.323, 0.639], [-7.665, 2.71, 0.639], [-7.665, 6.323, 0.639], [-3.832, 5.42, 0.639], [-3.832, 1.807, 0.639], [-1.278, 5.42, 0.639], [-1.278, 1.807, 0.639], [-6.387, 5.42, 0.639], [-6.387, 1.807, 0.639], [-3.832, 4.517, 1.916], [-3.832, 0.903, 1.916], [-1.278, 4.517, 1.916], [-1.278, 0.903, 1.916], [-6.387, 4.517, 1.916], [-6.387, 0.903, 1.916], [-2.555, 0.0, 1.916], [-2.555, 3.613, 1.916], [0.0, 0.0, 1.916], [0.0, 3.613, 1.916], [-5.11, 0.0, 1.916], [-5.11, 3.613, 1.916], [-2.555, 6.323, 3.194], [-2.555, 2.71, 3.194], [0.0, 6.323, 3.194], [0.0, 2.71, 3.194], [-5.11, 6.323, 3.194], [-5.11, 2.71, 3.194], [-1.278, 1.807, 3.194], [-1.278, 5.42, 3.194], [-6.387, 1.807, 3.194], [-6.387, 5.42, 3.194], [-3.832, 1.807, 3.194], [-3.832, 5.42, 3.194], [0.003, 3.602, 4.456], [-2.553, -0.012, 4.461], [-7.667, -0.01, 4.452], [-2.557, 3.601, 4.458], [-5.112, -0.006, 4.455], [-5.109, 3.605, 4.458], [-1.28, 0.889, 4.474], [-1.28, 4.498, 4.473], [-3.836, 0.89, 4.475], [-3.836, 4.507, 4.477], [-6.387, 0.892, 4.479], [-6.382, 4.506, 4.476], [-3.831, 5.417, 5.717], [-3.831, 1.8, 5.717], [-6.389, 1.803, 5.716], [-6.388, 5.415, 5.717], [0.004, 2.686, 5.738], [-7.661, 6.302, 5.734], [-1.28, 5.399, 5.729], [-1.281, 1.787, 5.732], [-2.562, 2.688, 5.749], [-5.111, 6.317, 5.757], [-2.56, 6.302, 5.753], [-5.112, 2.699, 5.759], [-0.017, 3.586, 7.013], [-0.013, 7.199, 7.012], [-5.114, 0.015, 7.023], [-1.286, 4.459, 7.018], [-5.108, 3.626, 7.023], [-1.281, 0.846, 7.02], [-2.545, 3.588, 7.028], [-2.544, -0.02, 7.03], [-6.39, 0.879, 7.062], [-6.389, 4.487, 7.067], [-3.826, 4.486, 7.065], [-3.83, 0.874, 7.07], [-3.812, 5.572, 8.091], [-3.809, 1.958, 8.096], [-6.401, 1.944, 8.122], [-6.399, 5.555, 8.126], [-1.271, 1.776, 8.233], [-1.272, 5.391, 8.232], [-0.005, 6.261, 8.26], [-0.008, 2.65, 8.261], [-2.547, 2.651, 8.324], [-5.104, 6.261, 8.341], [-5.102, 2.645, 8.34], [-2.55, 6.264, 8.323], [-1.102, 6.838, 10.052], [-1.102, 3.226, 10.054], [-5.009, 6.663, 10.538], [-5.009, 3.05, 10.538], [-6.796, 1.243, 11.296], [-6.796, 4.856, 11.297], [-2.886, 6.637, 12.362], [-2.886, 3.023, 12.362], [-0.118, 6.641, 13.112], [-0.118, 3.028, 13.112], [-4.883, 1.226, 13.436], [-4.883, 4.84, 13.436], [-2.03, 1.218, 13.982], [-2.03, 4.831, 13.982], [-6.049, 6.646, 15.175], [-6.049, 3.032, 15.175], [-3.16, 6.64, 15.696], [-3.16, 3.027, 15.696], [-0.259, 1.222, 16.112], [-0.259, 4.835, 16.112], [-5.035, 1.225, 16.638], [-5.035, 4.838, 16.638], [-1.388, 6.64, 17.826], [-1.388, 3.027, 17.826]]}, "structure_relaxed_in_r2scan": {"lattice_angstrom": [[0.0, 7.227, 0.0], [-7.665, 0.0, 0.0], [-0.978, 1.788, 30.446]], "species": ["Sc", "Sc", "Sc", "Sc", "Ge", "Ge", "Ge", "Ge", "Sc", "Sc", "Sc", "Sc", "N", "N", "N", "N", "N", "N", "B", "B", "B", "B", "B", "B", "N", "N", "B", "N", "N", "B", "N", "B", "B", "B", "N", "B", "N", "N", "N", "B", "N", "B", "N", "N", "B", "B", "B", "B", "N", "N", "N", "N", "N", "N", "B", "B", "B", "B", "B", "B", "N", "N", "N", "N", "N", "N", "B", "B", "B", "B", "B", "B", "N", "N", "N", "N", "N", "N", "B", "B", "B", "B", "B", "B", "N", "N", "N", "N", "N", "N", "B", "B", "B", "B", "B", "B", "N", "N", "N", "N", "N", "N", "B", "B", "B", "B", "B", "B", "N", "N", "N", "N", "N", "N", "B", "B", "B", "B", "B", "B", "B", "B", "B", "B", "B", "B", "N", "N", "N", "N", "N", "N", "B", "B", "B", "B", "N", "N", "B", "B", "N", "N", "N", "N", "B", "B", "B", "N", "B", "N", "B", "B", "N", "N", "N", "N", "B", "B", "B", "B", "B", "B", "N", "N", "N", "N", "N", "N", "Sc", "Sc", "Sc", "Sc", "Ge", "Ge", "Ge", "Ge", "Sc", "Sc", "Sc", "Sc", "Ge", "Ge", "Ge", "Ge", "Sc", "Sc", "Sc", "Sc", "Ge", "Ge", "Ge", "Ge"], "cartesian_positions_angstrom": [[-5.301, 1.324, -12.146], [-5.301, 4.937, -12.146], [-2.394, 3.116, -11.75], [-2.395, 6.73, -11.751], [-7.298, 3.119, -11.048], [-7.298, 6.732, -11.049], [-3.399, 1.339, -9.955], [-3.396, 4.952, -9.954], [-5.149, 3.126, -9.207], [-5.15, 6.736, -9.206], [-1.419, 3.34, -8.736], [-1.421, 6.954, -8.738], [0.018, 2.681, -7.018], [-7.655, 6.292, -7.021], [-5.112, 2.683, -7.041], [-5.113, 6.294, -7.038], [-2.549, 6.303, -6.978], [-2.548, 2.684, -6.975], [-1.278, 5.384, -7.036], [-1.271, 1.771, -7.034], [-6.401, 1.991, -6.806], [-3.808, 1.969, -6.88], [-3.806, 5.583, -6.882], [-6.405, 5.606, -6.81], [-3.842, 4.52, -5.782], [-3.825, 0.907, -5.778], [-0.025, 3.617, -5.777], [-6.393, 4.515, -5.769], [-6.387, 0.905, -5.759], [-0.014, -0.002, -5.78], [-1.284, 4.494, -5.747], [-5.11, 3.646, -5.77], [-2.536, -0.007, -5.768], [-2.547, 3.611, -5.771], [-1.272, 0.876, -5.747], [-5.1, 0.039, -5.77], [-5.104, 2.724, -4.473], [0.002, 2.712, -4.469], [-0.001, 6.324, -4.467], [-1.282, 5.413, -4.477], [-5.116, 6.337, -4.476], [-1.276, 1.798, -4.479], [-2.565, 6.32, -4.459], [-2.552, 2.712, -4.462], [-6.389, 1.829, -4.446], [-6.396, 5.434, -4.452], [-3.836, 5.431, -4.462], [-3.823, 1.821, -4.46], [-1.278, 4.517, -3.194], [-1.278, 0.903, -3.194], [-6.387, 4.517, -3.194], [-6.387, 0.903, -3.194], [-3.832, 4.517, -3.194], [-3.832, 0.903, -3.194], [0.0, 0.0, -3.194], [0.0, 3.613, -3.194], [-5.11, 0.0, -3.194], [-5.11, 3.613, -3.194], [-2.555, 0.0, -3.194], [-2.555, 3.613, -3.194], [0.0, 6.323, -1.916], [0.0, 2.71, -1.916], [-5.11, 6.323, -1.916], [-5.11, 2.71, -1.916], [-2.555, 6.323, -1.916], [-2.555, 2.71, -1.916], [-6.387, 1.807, -1.916], [-6.387, 5.42, -1.916], [-3.832, 1.807, -1.916], [-3.832, 5.42, -1.916], [-1.278, 1.807, -1.916], [-1.278, 5.42, -1.916], [-6.387, 0.903, -0.639], [-6.387, 4.517, -0.639], [-3.832, 0.903, -0.639], [-3.832, 4.517, -0.639], [-1.278, 0.903, -0.639], [-1.278, 4.517, -0.639], [-5.11, 3.613, -0.639], [-5.11, 7.227, -0.639], [-2.555, 3.613, -0.639], [-2.555, 7.227, -0.639], [0.0, 3.613, -0.639], [0.0, 7.227, -0.639], [-5.11, 2.71, 0.639], [-5.11, 6.323, 0.639], [-2.555, 2.71, 0.639], [-2.555, 6.323, 0.639], [-7.665, 2.71, 0.639], [-7.665, 6.323, 0.639], [-3.832, 5.42, 0.639], [-3.832, 1.807, 0.639], [-1.278, 5.42, 0.639], [-1.278, 1.807, 0.639], [-6.387, 5.42, 0.639], [-6.387, 1.807, 0.639], [-3.832, 4.517, 1.916], [-3.832, 0.903, 1.916], [-1.278, 4.517, 1.916], [-1.278, 0.903, 1.916], [-6.387, 4.517, 1.916], [-6.387, 0.903, 1.916], [-2.555, 0.0, 1.916], [-2.555, 3.613, 1.916], [0.0, 0.0, 1.916], [0.0, 3.613, 1.916], [-5.11, 0.0, 1.916], [-5.11, 3.613, 1.916], [-2.555, 6.323, 3.194], [-2.555, 2.71, 3.194], [0.0, 6.323, 3.194], [0.0, 2.71, 3.194], [-5.11, 6.323, 3.194], [-5.11, 2.71, 3.194], [-1.278, 1.807, 3.194], [-1.278, 5.42, 3.194], [-6.387, 1.807, 3.194], [-6.387, 5.42, 3.194], [-3.832, 1.807, 3.194], [-3.832, 5.42, 3.194], [-0.005, 3.612, 4.471], [-2.551, 0.002, 4.469], [-7.666, -0.006, 4.474], [-2.555, 3.612, 4.472], [-5.114, 0.002, 4.47], [-5.112, 3.612, 4.473], [-1.275, 0.899, 4.467], [-1.282, 4.513, 4.467], [-3.838, 0.902, 4.47], [-3.84, 4.516, 4.471], [-6.386, 0.902, 4.473], [-6.384, 4.512, 4.471], [-3.828, 5.432, 5.729], [-3.833, 1.819, 5.728], [-6.394, 1.812, 5.744], [-6.388, 5.425, 5.739], [0.003, 2.706, 5.732], [-7.658, 6.314, 5.735], [-1.276, 5.411, 5.754], [-1.278, 1.8, 5.753], [-2.562, 2.706, 5.739], [-5.11, 6.332, 5.747], [-2.556, 6.321, 5.734], [-5.115, 2.718, 5.752], [-0.013, 3.602, 7.042], [-0.02, 7.218, 7.04], [-5.114, 0.022, 7.046], [-1.277, 4.482, 7.016], [-5.116, 3.636, 7.05], [-1.284, 0.872, 7.016], [-2.538, 3.608, 7.05], [-2.542, -0.007, 7.048], [-6.385, 0.892, 7.058], [-6.383, 4.509, 7.055], [-3.835, 4.505, 7.04], [-3.836, 0.895, 7.041], [-3.808, 5.597, 8.079], [-3.81, 1.984, 8.081], [-6.413, 1.958, 8.155], [-6.412, 5.575, 8.152], [-1.277, 1.759, 8.31], [-1.276, 5.372, 8.308], [-0.005, 6.294, 8.246], [-0.006, 2.678, 8.247], [-2.561, 2.672, 8.291], [-5.102, 6.278, 8.312], [-5.104, 2.664, 8.313], [-2.56, 6.285, 8.29], [-1.125, 6.946, 10.01], [-1.125, 3.333, 10.01], [-5.053, 6.722, 10.476], [-5.053, 3.107, 10.477], [-6.807, 1.323, 11.226], [-6.805, 4.937, 11.226], [-2.906, 6.714, 12.323], [-2.906, 3.1, 12.323], [-0.144, 6.712, 13.022], [-0.144, 3.099, 13.023], [-4.903, 1.306, 13.417], [-4.903, 4.919, 13.417], [-2.058, 1.297, 13.919], [-2.059, 4.91, 13.919], [-6.097, 6.722, 15.116], [-6.096, 3.109, 15.116], [-3.201, 6.718, 15.668], [-3.201, 3.105, 15.669], [-0.316, 1.298, 16.051], [-0.316, 4.911, 16.051], [-5.085, 1.302, 16.603], [-5.085, 4.916, 16.603], [-1.457, 6.716, 17.801], [-1.457, 3.103, 17.801]]}}], "notes_on_the_results": {"notes": ["in cell 2 the two interfaces together hold much more N than the semiconductor's formula gives, as the search could add and remove atoms; a real contact with less N to draw on could have another barrier", "the search could add or remove atoms at the chemical potentials given, as if from a reservoir, and the interface energy includes what that gained; had the two crystals been their only source, with pure elements left over, the same cells would give 3.17 J/m², or less if those elements reacted in turn"]}, "run_times": ["structure search with the learned potential PET-MAD, 8 runs (136 to 240 atoms): 683 to 1,529 s each on 16 vCPUs (AMD EPYC, Intel Xeon).", "r²SCAN relaxation in our DFT code, 4 runs (136 to 240 atoms): 228 to 666 s each on 16 vCPUs (AMD EPYC).", "r²SCAN single point in our DFT code (196 atoms): 474 s on 16 vCPUs (AMD EPYC).", "r²SCAN single point in our DFT code, 3 runs (136 to 240 atoms): 63 to 241 s each on 16 vCPUs (AMD EPYC, Intel Xeon)."]}